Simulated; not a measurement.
{"formula": "Cs3NaSb2", "space_group": "C2/c", "property": "orbital make-up of the electronic states", "method": {"name": "r²SCAN+rVV10, with Löwdin's projections of the states", "program": "our DFT code", "known_error": "In our tests on 61 crystals, our DFT code and VASP agreed within 0.05 eV on a centre and 1 point on a share nine times in ten, but another choice of orbitals often changes a share by 10 to 60% of itself, and typically moves a centre by 0.1 eV, or by 0.3 for an early metal's d and 0.7 for a metal's p."}, "notes": ["Our DFT code projects the states on free atoms' orbitals, made orthogonal by Löwdin's method, and our own script averages over energy, so counts and shares are approximate.", "A shell's centre is the mean energy of the middle 80% of its filled states, over all its element's atoms, and its marks are the means around their 10% and 90% points. Its count includes its share of the bonds, so a formally empty shell has one too.", "Energies are from the valence-band top, and states are counted down to −17 eV. A shell may have gaps between its marks, so its centre is a mean and needn't be a level. Weight in a distant band can pull a mark far out, and the centre too.", "The shares of the highest filled and the lowest empty state are means over any states that are degenerate with them. Those within 0.3 eV can differ, since a flatter band nearby can outweigh that state.", "The empty d shell of Cs isn't projected on, so the other atoms' shares take in part of that weight.", "These states are calculated without spin–orbit coupling, which would split Cs 5p and Sb 5p.", "The remaining notes are on the crystal's structure and ground state.", "Without spin–orbit coupling, a narrow gap in r²SCAN+rVV10 of a compound of Sb, Te, Hg or Tl can be too wide as well as too narrow."], "caution": "Some of these results are doubtful; see the notes after them.", "values": {"filled_shells": {"Cs 5p": {"electrons_per_atom": 6.0, "centre_eV": -10.11, "lower_mark_eV": -10.7, "upper_mark_eV": -9.6}, "Sb 5s": {"electrons_per_atom": 1.8, "centre_eV": -8.11, "lower_mark_eV": -9.7, "upper_mark_eV": -7.1}, "Sb 5p": {"electrons_per_atom": 4.3, "centre_eV": -1.29, "lower_mark_eV": -2.9, "upper_mark_eV": -0.3}}, "shares_within_0.3_eV_of_the_valence_band_top_percent": {"Sb 5p": 86, "the rest": 14}, "shares_within_0.3_eV_of_the_conduction_band_bottom_percent": {"Sb 5p": 42, "Sb 5s": 13, "the rest": 46}, "shares_of_the_highest_filled_state_percent": {"Sb 5p": 89, "the rest": 11}, "shares_of_the_lowest_empty_state_percent": {"Sb 5p": 26, "Sb 5s": 19, "the rest": 55}}, "structure": {"cell": {"a": 8.624, "b": 20.05, "c": 7.191, "beta": 125.09}, "sites": [["Cs", "4e", 0, 0.0069, 0.25], ["Cs", "8f", 0.2012, 0.1881, 0.1897], ["Na", "4e", 0, 0.5247, 0.25], ["Sb", "8f", 0.1551, 0.3834, 0.219]], "relaxed_in": "r²SCAN+rVV10", "starting_structure": "a calculated one from the Alexandria database"}, "ground_state": {"method": "r²SCAN+rVV10", "program": "our DFT code", "energy_above_hull_meV_per_atom": 38, "magnetic_order": "none"}, "notes_on_the_results": {"notes": ["The highest energy at which Cs 5p holds most of the states is −9.28 eV, and the next band begins 0.05 eV above that.", "The rest of the states lies in shells that aren't named, such as most elements' outer s, or in no orbital, as between the atoms. At the conduction-band bottom it is so large that the named shells are a poor description. Most metals' empty p shells aren't projected on, so their neighbours' counts and shares take in part of that weight."]}, "run_times": {"this_property": ["Our DFT code, r²SCAN+rVV10 single point with density of states (12 atoms, 5×5×5 k-mesh, 9×9×9 k-mesh for the density of states): 66 s on 16 vCPUs (Intel Xeon)."]}}